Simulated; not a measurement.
{"formula": "SrCoGe", "space_group": "P4/nmm", "property": "relaxed structure and formation energy", "method": {"name": "r²SCAN+rVV10", "program": "dft", "known_error": "On layered crystals in our tests, it missed measured formation enthalpies by 0.08 eV per atom and volumes by 1.9% on average. Its competing phases and elements may have used any of our builds. Put on one zero, their energies agreed within 0.13 meV per atom in nine of ten, but about one magnetic run in fifty ended in another state."}, "notes": ["A learned potential took the relaxation's first steps, and DFT finished it. No distortion of lower symmetry was looked for, except any that an order of spins or orbitals brings, so the crystal may be unstable against one.", "The hull is built from a list of measured and predicted phases of these elements, in the same method. Most of those were relaxed by a learned potential and then loosely by DFT, which in a few left the potential's cell as it was.", "In our tests the cohesive energies of 22 transition metals missed by 0.4 eV per atom on average, and a compound carries its elements' errors in proportion.", "The states at the Fermi level are averaged over about 0.1 eV.", "r²SCAN puts the magnetic metals Cr, Fe and Co too low in energy beside many of their compounds, so one that has been made can seem unstable, most of all where that element is among its competing phases. In our tests, the formation energies of CoSb, Co₂P, Zr₂Co, HfCo₂, FeGe, FeSi and Cr₃Si lay about 0.1 to 0.2 eV per atom above measured ones, but those of Pt's alloys with Cr or Fe (CrPt₃, FePt, FePt₃ and Fe₃Pt) lay about as far below.", "r²SCAN+rVV10 can give a metal moments that are too large, or that the real one lacks, and can choose the wrong order."], "caution": "Some of these results are doubtful; see the notes after them.", "values": {"formation_energy_eV_per_atom": -0.359, "energy_above_hull_meV_per_atom": 136, "cohesive_energy_eV_per_atom": 4.02, "band_gap_eV": 0.0, "states_at_fermi_level_per_eV_per_atom": 0.55, "unenhanced_sommerfeld_coefficient_mJ_per_K2_per_mol_of_atoms": 1.3, "density_g_per_cm3": 5.06, "volume_Å3_per_atom": 23.97, "magnetic_order": "antiferromagnetic", "kind_of_order_is_decided_in_this_method": true, "net_moment_μB_per_formula_unit": 0.0, "dimensions_of_bonding": 2, "is_polar": false, "nearest_neighbours_Å": {"Co–Ge": 2.37, "Sr–Ge": 3.19}, "neighbours": {"Sr": "4 Ge at 3.19 Å, 4 Co at 3.32 Å and 4 Sr at 4.05 Å [1 more Ge at 3.86 Å]", "Co": "4 Ge at 2.37 Å, 4 Co at 2.86 Å and 4 Sr at 3.32 Å", "Ge": "4 Co at 2.37 Å and 4 Sr at 3.19 Å"}, "shortest_distances_of_other_pairs_Å": {"Ge–Ge": 3.77}, "lowest_mixture_of_other_formulas": [{"formula": "SrGe", "space_group": "Cmcm", "share_of_atoms": 0.667, "formation_energy_eV_per_atom": -0.741, "structure_is_from": "the Materials Project"}, {"formula": "Co", "share_of_atoms": 0.333}], "energy_above_that_mixture_meV_per_atom": 136}, "structure": {"origin_choice": 2, "cell": {"a": 4.046, "c": 8.784}, "sites": [["Sr", "2c", 0.25, 0.25, 0.3], ["Co", "2a", 0.75, 0.25, 0], ["Ge", "2c", 0.25, 0.25, 0.86]], "relaxed_in": "r²SCAN+rVV10", "before_relaxation": {"source": "a calculated one from the Alexandria database", "space_group": "P4/nmm", "origin_choice": 2, "cell": {"a": 4.009, "c": 8.849}, "sites": [["Sr", "2c", 0.25, 0.25, 0.3041], ["Co", "2a", 0.75, 0.25, 0], ["Ge", "2c", 0.25, 0.25, 0.8604]]}}, "notes_on_the_results": {"notes": ["The strongest bonds, judged by their lengths, form layers, and the shortest contact between those is Sr–Sr at 4.53 Å.", "The formation energy is relative to fcc Sr (ferromagnetic in r²SCAN+rVV10, unlike the real metal; the moments lower that metal by about 8 meV per Sr atom), ferromagnetic fcc Co (lower in r²SCAN+rVV10 than its usual form) and diamond Ge.", "An estimate puts this formula's other structure higher. It rests on a stored DFT result in the DFT code's r²SCAN+rVV10.", "In its magnetic order, a distortion strains the crystal by up to 0.8%, which is averaged out in the structure that is given.", "The Sr–Sr contact of 4.53 Å isn't counted as a bond, but is at most 5% longer than the bonds in Sr metal, so the crystal's bonding may well be three-dimensional after all."]}, "run_times": {"relaxation_and_ground_state": ["r²SCAN+rVV10 single point, 14 runs: from 6 s (6 atoms, 294 k-points, light settings) to 27 s (6 atoms, 294 k-points, spin-polarised, light settings) on 4 vCPUs (AMD EPYC), summing to 3.2 min.", "r²SCAN+rVV10 single point, 13 runs (spin-polarised, light settings): from 5 s (12 atoms, 147 k-points) to 24 s (24 atoms, 98 k-points) on 16 vCPUs (AMD EPYC), summing to 2.7 min.", "r²SCAN+rVV10 relaxation, 3 runs (6 atoms, 294 k-points): from 12 s (3 steps) to 26 s (7 steps) on 4 vCPUs (AMD EPYC), summing to 56 s.", "r²SCAN+rVV10 relaxation, 10 runs: from 12 s (6 atoms, 800 k-points, 5 steps) to 52 s (12 atoms, 400 k-points, spin-polarised, 4 steps) on 16 vCPUs (AMD EPYC), summing to 4.6 min.", "r²SCAN+rVV10 single point with band energies (12 atoms, 288 k-points, bands at 170 k-points, spin-polarised): 44 s on 16 vCPUs (AMD EPYC).", "Together these used 2.4 vCPU-hours."]}}